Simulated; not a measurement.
{"formula": "RbLiHgBr4", "space_group": "P2_1/m", "property": "refractive index and optical absorption", "method": {"name": "r²SCAN+rVV10 by independent particles, moved to HSE06's gap, without excitons, local fields, phonons or spin–orbit coupling", "program": "dft", "known_error": "In our tests on 54 crystals with direct gaps over 1.2 eV, it missed the refractive index measured below the gap by 3% on average, while Abbe numbers were about a quarter too high, and absorption near the edge was often only half the measured."}, "notes": ["If p, d or f levels of Hg form a band edge, spin–orbit coupling mixes them, which can shrink the spread between polarisations.", "The onsets share the error of HSE06's gap. In our tests on 150 semiconductors to which it gave 1 to 4 eV, HSE06 missed the measured gap by 0.3 eV on average, and was up to about 1 eV too narrow in ionic ones.", "The remaining notes are on the crystal's structure and ground state.", "The gap of a halide in r²SCAN+rVV10 is typically 25 to 35% too narrow, by our tests."], "caution": "Some of these results are doubtful; see the notes after them.", "values": {"refractive_index_at_long_wavelengths": 1.88, "electronic_permittivity": 3.55, "refractive_index_at_589_nm": 1.95, "refractive_index_at_589_nm_by_polarisation": {"at 24° from c": 1.85, "along b": 1.95, "at 37° from a": 2.04}, "birefringence_at_long_wavelengths": 0.156, "birefringence_at_589_nm": 0.184, "abbe_number": 16, "onset_of_direct_absorption_at_1_per_μm_eV": 3.33, "onset_above_band_gap_eV": 0.03, "onset_of_direct_absorption_at_10_per_μm_eV": 3.76, "direct_absorption_at_589_nm_per_μm": 0, "efficiency_of_an_ideal_solar_cell_0.5_μm_thick_by_direct_absorption_percent": 2.0}, "structure": {"cell": {"a": 6.491, "b": 7.392, "c": 9.095, "beta": 102.82}, "sites": [["Rb", "2e", 0.2175, 0.25, 0.0644], ["Li", "2e", 0.3389, 0.25, 0.6867], ["Hg", "2e", 0.8167, 0.25, 0.6094], ["Br", "2e", 0.4488, 0.25, 0.4399], ["Br", "2e", 0.6586, 0.25, 0.8931], ["Br", "4f", 0.0942, -0.0063, 0.7171]], "relaxed_in": "r²SCAN+rVV10", "starting_structure": "a calculated one from the Alexandria database"}, "ground_state": {"method": "r²SCAN+rVV10", "program": "dft", "energy_above_hull_meV_per_atom": 40, "magnetic_order": "none"}, "notes_on_the_results": {"notes": ["Every transition is moved up by 0.74 eV, which makes the least direct gap 3.30 eV, as in HSE06. That is also its band gap.", "The transition across r²SCAN+rVV10's least direct gap, at Γ, is allowed: its Kane energy 2|p|²/m is 1.69 eV, as a mean over polarisations.", "Some polarisation reaches 1 per μm at 3.30 eV, and at 3.82 eV all of them do, a spread of 0.52 eV. The first polarisation lies along b and the last at 3° from a, 90° apart.", "Up to 10 eV, the mean ε₂, smoothed by 0.1 eV, has peaks of 2.3 at 4.4 eV, 3.3 at 6.4 eV, 3.9 at 7.6 eV and 4.6 at 9.6 eV.", "Spin–orbit coupling, which is left out, narrows the least direct gap by 0.06 eV, and may move the onsets by as much."]}, "run_times": {"this_property": ["HSE06 single point with band energies (14 atoms, 24 k-points, bands at 4 k-points): 37 s on 16 vCPUs (Intel Xeon).", "r²SCAN+rVV10 single point with independent-particle optics (14 atoms, 40 k-points, 135 bands, k·p interpolation between the k-points): 1.8 min on 4 vCPUs (Intel Xeon).", "r²SCAN+rVV10 single point with independent-particle optics (14 atoms, 40 k-points, 1 k-point for the optics, 32 empty bands): 47 s on 4 vCPUs (Intel Xeon).", "Together these used 20 vCPU-minutes."]}}